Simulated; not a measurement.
{"formula": "Mg3ZrRh3", "space_group": "Cmmm", "property": "Bader charges", "method": {"name": "r²SCAN, with Bader's analysis of the density", "program": "our DFT code", "known_error": "In our tests on over 100 crystals, our DFT code's and VASP's mean charges of an element differed by 0.01 e in the median, and by about 0.3 e at most, in perchlorates, where our DFT code's match a calculation with all the electrons."}, "notes": ["Sites are numbered by element in the order of the structure's list, and are given only where an element's atoms differ by 0.05 e or more.", "A Bader charge is not an oxidation state: in a salt it's usually smaller, and in an alloy it also counts how the atoms share the space.", "Our own script averages the atoms' charges, and gives any maximum of the density on a bond between two like atoms of a non-metal or metalloid to those atoms.", "Electrons between the atoms, as in an electride, count as an atom's unless the density has a maximum there."], "structure": {"cell": {"a": 8.809, "b": 8.988, "c": 6.219}, "sites": [["Mg", "4g", 0.2534, 0, 0], ["Mg", "4h", 0.2555, 0, 0.5], ["Mg", "4i", 0, 0.2505, 0], ["Zr", "4j", 0, 0.2358, 0.5], ["Rh", "4k", 0, 0, 0.246], ["Rh", "8m", 0.25, 0.25, 0.2483]], "relaxed_in": "r²SCAN", "starting_structure": "a calculated one from the Alexandria database"}, "values": {"mean_charges_e": {"Mg": 1.51, "Zr": 1.46, "Rh": -2.0}, "charges_of_unlike_sites_e": {"Rh1": -1.64, "Rh2": -2.17}, "mean_basin_volumes_Å3": {"Mg": 6.8, "Zr": 15.9, "Rh": 29.0}}, "ground_state": {"method": "r²SCAN", "program": "our DFT code", "energy_above_hull_meV_per_atom": 100, "magnetic_order": "none"}, "run_times": {"this_property": ["Our DFT code, r²SCAN single point with Bader charges (14 atoms, 360 k-points): 13 s on 16 vCPUs (Intel Xeon)."]}}